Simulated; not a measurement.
{"formula": "NaRa4B3N6", "space_group": "Im-3m", "property": "orbital make-up of the electronic states", "method": {"name": "r²SCAN, with Löwdin's projections of the states", "program": "our DFT code", "known_error": "In our tests on 61 crystals, our DFT code and VASP agreed within 0.05 eV on a centre and 1 point on a share nine times in ten, but another choice of orbitals often changes a share by 10 to 60% of itself, and typically moves a centre by 0.1 eV, or by 0.3 for an early metal's d and 0.7 for a metal's p."}, "notes": ["Our DFT code projects the states on free atoms' orbitals, made orthogonal by Löwdin's method, and our own script averages over energy, so counts and shares are approximate.", "A shell's centre is the mean energy of the middle 80% of its filled states, over all its element's atoms, and its marks are the means around their 10% and 90% points. Its count includes its share of the bonds, so a formally empty shell has one too.", "What a shell has below the lowest energy that is counted, as in the 2s bands of N, O and F, is left out, so its count can be short.", "Energies are from the valence-band top, and states are counted down to −12 eV. A shell may have gaps between its marks, so its centre is a mean and needn't be a level. Weight in a distant band can pull a mark far out, and the centre too.", "The shares of the highest filled and the lowest empty state are means over any states that are degenerate with them. Those within 0.3 eV can differ, since a flatter band nearby can outweigh that state.", "The empty d shell of Ra is projected on for the shares, and not for the counts.", "The d shell of Ra is wide enough to take in part of the neighbours' states, so its weight in the filled states can be too high.", "The values leave out spin–orbit coupling.", "The remaining notes are on the crystal's structure and ground state.", "Nearly all the compounds of Ra from which the hull is built are copies of like elements' compounds, so a missing competing phase is likelier than usual.", "The gap in r²SCAN is typically 20 to 30% too narrow, by our tests.", "With spin–orbit coupling a gap in r²SCAN is usually too narrow, so it needn't be nearer the real one than the gap without."], "caution": "Some of these results are doubtful; see the notes after them.", "structure": {"cell": {"a": 8.112}, "sites": [["Na", "2a", 0, 0, 0], ["Ra", "8c", 0.25, 0.25, 0.25], ["B", "6b", 0, 0.5, 0.5], ["N", "12e", 0.3335, 0, 0]], "relaxed_in": "r²SCAN", "starting_structure": "a calculated one, made by putting other elements into a structure from the Materials Project or the Crystallography Open Database, with its cell estimated from like compounds, by learned potentials and a fit to DFT's volumes"}, "values": {"filled_shells": {"B 2p": {"electrons_per_atom": 1.6, "centre_eV": -3.03, "lower_mark_eV": -5.4, "upper_mark_eV": -2.6}, "N 2p": {"electrons_per_atom": 4.5, "centre_eV": -2.32, "lower_mark_eV": -4.5, "upper_mark_eV": -0.5}}, "shares_within_0.3_eV_of_the_valence_band_top_percent": {"N 2p": 89, "Ra 6d": 3, "the rest": 7}, "shares_within_0.3_eV_of_the_conduction_band_bottom_percent": {"Ra 6d": 19, "N 2p": 6, "the rest": 75}, "shares_of_the_highest_filled_state_percent": {"N 2p": 92, "the rest": 8}, "shares_of_the_lowest_empty_state_percent": {"Ra 6d": 18, "N 2p": 4, "the rest": 78}}, "ground_state": {"method": "r²SCAN", "program": "our DFT code", "energy_above_hull_meV_per_atom": 0, "magnetic_order": "none"}, "notes_on_the_results": {"notes": ["The rest of the states lies in shells that aren't named, such as most elements' outer s, or in no orbital, as between the atoms. At the conduction-band bottom it is so large that the named shells are a poor description. Most metals' empty p shells aren't projected on, so their neighbours' counts and shares take in part of that weight."]}, "run_times": {"this_property": ["Our DFT code, r²SCAN single point with density of states, 2 runs (14 atoms, 5×5×5 k-mesh, 10×10×10 k-mesh for the density of states): 10 to 12 s each on 16 vCPUs (AMD EPYC).", "Of these, the runs added for the analysis of the shells (methods run: r²SCAN) used 3.2 vCPU-minutes.", "Of these, the runs added for the analysis of the band edges (methods run: r²SCAN) used 2.7 vCPU-minutes.", "A calculation may also rest on runs that weren't added for it."]}}